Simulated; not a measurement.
{"formula": "CeUO4", "space_group": "R-3m", "property": "Bader charges", "method": {"name": "r²SCAN+U (U = 1 eV on Ce and 1 eV on uranium), with Bader's analysis of the density", "program": "our DFT code", "known_error": "In our tests on over 100 crystals, our DFT code's and VASP's mean charges of an element differed by 0.01 e in the median, and by about 0.3 e at most, in perchlorates, where our DFT code's match a calculation with all the electrons."}, "notes": ["A Bader charge is not an oxidation state: in a salt it's usually smaller, and in an alloy it also counts how the atoms share the space.", "Our own script averages the atoms' charges, and gives any maximum of the density on a bond between two like atoms of a non-metal or metalloid to those atoms.", "The values leave out spin–orbit coupling.", "The remaining notes are on the crystal's structure and ground state.", "The ground state's moments on uranium are the spins alone, without the orbital moments that spin–orbit coupling brings. The real moments on uranium, and their order, may be quite different, or they may vanish.", "An order of f orbitals can distort a crystal far more here than it really does.", "The ground state's two gaps alone don't show whether spin–orbit coupling has inverted the bands.", "In our tests on UO₂, CeO₂ and CeF₃, the gap in r²SCAN+U was about 1 to 3 eV too narrow (against the measured gaps in Chen and Kaltsoyannis, J. Phys. Chem. C 126, 11426, 2022; Lukens et al., Chemical Science, 2023; and Itoh et al., Journal of Luminescence, 2009).", "With spin–orbit coupling a gap in r²SCAN+U is usually too narrow, unless the bands are inverted, so it needn't be nearer the real one than the gap without.", "r²SCAN+U can choose the wrong magnetic order, or give one to a crystal that really has none."], "caution": "The crystal's structure or ground state is in some doubt; see the notes after the results.", "structure": {"cell": {"a": 3.92, "c": 18.588}, "sites": [["Ce", "3a", 0, 0, 0], ["U", "3b", 0, 0, 0.5], ["O", "6c", 0, 0, 0.1334], ["O", "6c", 0, 0, 0.3841]], "relaxed_in": "r²SCAN+U (U = 1 eV on Ce and 1 eV on uranium)", "starting_structure": "a calculated one from the Alexandria database"}, "values": {"mean_charges_e": {"Ce": 2.2, "U": 2.85, "O": -1.26}, "mean_basin_volumes_Å3": {"Ce": 16.7, "U": 14.9, "O": 12.7}}, "ground_state": {"method": "r²SCAN+U", "program": "our DFT code", "energy_above_hull_meV_per_atom": 0, "magnetic_order": "antiferromagnetic"}, "notes_on_the_results": {"notes": ["The remaining notes are on the crystal's structure and ground state.", "An order of the f orbitals strains the crystal by up to 1.8% and shifts atoms by up to 0.02 Å, which is averaged out in the structure that is given."]}, "run_times": {"this_property": ["Our DFT code, r²SCAN+U single point with Bader charges (12 atoms, 256 k-points, spin-polarised): 77 s on 16 vCPUs (Intel Xeon)."]}}